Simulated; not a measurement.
{"formula": "PtAgAu", "space_group": "C2/m", "property": "electric field gradients and quadrupole couplings", "method": {"name": "r²SCAN", "program": "dft", "known_error": "These runs use's own PAW data, which differ from the ground state's."}, "notes": ["The gradients are for atoms at rest. Vzz is the tensor's principal value of largest size. A coupling is the size of eQVzz/h, for the isotope's tabulated quadrupole moment Q (Stone, IAEA, INDC(NDS)-0833, 2021).", "Spin–orbit coupling is left out, which can move the gradients at and beside Pt and Au. In our tests it moved some heavy elements' by next to nothing, and Bi's in Bi₂Se₃ by over half.", "We haven't compared a gradient at Pt with measurement, so the known error doesn't cover it."], "caution": "Some of these results are doubtful; see the notes after them.", "structure": {"cell": {"a": 8.814, "b": 4.07, "c": 5.785, "beta": 106.51}, "sites": [["Pt", "4i", 0.1647, 0, 0.0764], ["Ag", "4i", 0.1686, 0, 0.5827], ["Au", "4i", 0.4973, 0, 0.2466]], "relaxed_in": "r²SCAN", "starting_structure": "a calculated one from the Alexandria database"}, "values": {"sites": {"Pt": {"Vzz_1e21_V_per_m2": 2.67, "asymmetry": 0.89}, "Ag": {"Vzz_1e21_V_per_m2": -2.35, "asymmetry": 0.77}, "Au": {"Vzz_1e21_V_per_m2": 2.52, "asymmetry": 0.44, "Vzz_axis": "towards a neighbouring Au", "isotope": "197Au", "quadrupole_coupling_size_MHz": 33.4, "highest_NQR_line_MHz": 17.2}}}, "ground_state": {"method": "r²SCAN", "program": "dft", "energy_above_hull_meV_per_atom": 42, "magnetic_order": "none"}, "notes_on_the_results": {"notes": ["By Löwdin's projections in the DFT code, Au's d orbitals hold 9.74 electrons, and dxy + dx²−y² − (dxz + dyz)/2 − dz² is −0.01, with z along the axis of Vzz. These counts move charge from anions to cations, so they compare only between sites with like neighbours, and to about 0.03 electron. A positive imbalance makes Vzz more positive, but uneven p orbitals, which aren't counted, often outweigh it.", "The gradient at Pt is what is left of large parts that cancel.", "The gradient at Au is less sure than the known error says. Those of linear gold(I) were 11 to 38% too small, and those of square-planar gold(III) up to 1.9 mm/s off, most of all where the measured one is near zero.", "At Pt and Ag, a coarser mesh of k-points may change the gradient by up to a quarter, or by 0.04 × 10²¹ V/m² where it is small.", "Where the asymmetry is near 1, Vzz's sign and axis say little."]}, "run_times": {"this_property": ["r²SCAN single point with electric field gradients (6 atoms, 3,840 k-points): 31 s on 16 vCPUs (Intel Xeon).", "r²SCAN single point with electric field gradients on a coarser k-mesh as a check (6 atoms, 1,944 k-points): 83 s on 4 vCPUs (Intel Xeon).", "r²SCAN single point (6 atoms, 972 k-points): 65 s on 4 vCPUs (Intel Xeon).", "Together these used 18 vCPU-minutes."]}}